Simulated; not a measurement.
{"formula": "ScPd5Au6", "space_group": "Immm", "property": "optical response and colour of a metal", "method": {"name": "r²SCAN", "program": "dft", "known_error": "In our tests on 21 metals, its reflectance near 633 nm missed the measured one by 4 percentage points in the median, but by 19 to 28 in copper, TiN and AuAl₂, and in an earlier test by 38 in VN."}, "notes": ["The spectrum is that of independent particles, without local fields or spin–orbit coupling. The free electrons' damping isn't calculated, but taken as 0.1 eV. The transitions between bands are smeared by 0.1 eV, and their lifetimes, which would smooth peaks and dips, are left out.", "A reflectance is a flat surface's at normal incidence, and the colour is that of its mirror reflection in daylight. They and ε are means over polarisations. The film is free-standing and has that mean ε, and the sunlight is AM1.5G. The sphere is far smaller than the wavelength, and a value for a range is a mean over photon energy.", "r²SCAN puts the filled d bands of Au too high, so any transitions from them begin too low, in a true metal by some tenths of an eV.", "The lowest plasmon is taken as the first energy at which ε₁ rises through zero with an ε₂ under 2, or under 5 if that zero is sharp."], "structure": {"cell": {"a": 4.049, "b": 8.011, "c": 12.17}, "sites": [["Sc", "2a", 0, 0, 0], ["Pd", "2d", 0.5, 0, 0.5], ["Pd", "4i", 0, 0, 0.3309], ["Pd", "4j", 0.5, 0, 0.1583], ["Au", "4h", 0, 0.2421, 0.5], ["Au", "8l", 0, 0.2534, 0.1677]], "relaxed_in": "r²SCAN", "starting_structure": "a calculated one from the Alexandria database"}, "values": {"unscreened_plasma_energy_of_free_electrons_eV": 5.01, "least_unscreened_plasma_energy_over_polarisations_eV": 4.88, "polarisation_of_plasmon_and_onset": "none, as they are those of the mean ε", "lowest_plasmon_eV": null, "interband_onset_eV": null, "reflectance_percent": {"450 nm": 55, "550 nm": 56, "633 nm": 58, "650 nm": 59}, "permittivity_at_633_nm": {"ε1": -4.6, "ε2": 20}, "interband_ε2": {"0.5 eV": 61, "0.75 eV": 36, "1 eV": 26, "1.25 eV": 24, "1.5 eV": 24, "2 eV": 19, "3 eV": 13, "5 eV": 5.6}, "plasmonic_quality_−ε1/ε2_at_633_nm": 0.23, "colour_CIELAB": {"L*": 80, "a*": 2, "b*": 1, "C*": 3}, "sunlight_absorbed_by_an_opaque_piece_percent": 37, "daylight_through_a_10_nm_film_percent": 25, "width_of_hyperbolic_range_eV": 0.0, "absorption_of_a_small_sphere_in_water_um2_per_um3": {"400 to 700 nm": 16, "700 to 1350 nm": 5.6}, "mean_interband_ε2_from_800_to_2500_nm": 31}, "ground_state": {"method": "r²SCAN", "program": "dft", "energy_above_hull_meV_per_atom": 26, "magnetic_order": "none"}, "notes_on_the_results": {"notes": ["The free electrons' plasma energy is 5.01 eV (5.1 along a, 4.9 along b and 5.0 along c). The mean ε₁ first rises through zero at 7.18 eV, but with an ε₂ of 3.6 that is too damped to count as a plasmon. With such a loss a zero counts only if its width is under a fifth of its energy, and this one's width is more than that energy. The mean ε has no plasmon up to 24 eV.", "The mean ε₂ of the transitions between bands is already over 1 at 0.3 eV, the lowest energy that is looked at, so no onset is given.", "At 633 nm, depending on the polarisation, it reflects 62% along a, 58% along b and 55% along c, a contrast of 7 points.", "The absorption of a small sphere of it in water has no strong, clear peak between 0.5 and 5 eV, but rises to 83 μm² per μm³ by 5 eV. The sphere's plasmon needs ε₁ near −3.5 and a small ε₂.", "From 6.42 eV to 8 eV, the highest that is looked at, ε₁ is negative for one polarisation and positive for another. But to count as hyperbolic it has to be larger in size than ε₂ in both, and no such range is 0.05 eV wide. Within that stretch it comes nearest at 6.98 eV, where ε is −0.36 + 3.7i along a, 0.36 + 3.7i along b and −0.27 + 3.8i along c."]}, "run_times": {"this_property": ["r²SCAN single point with independent-particle optics (12 atoms, 324 k-points, 162-point k-mesh for the optics, 200 bands, k·p interpolation between the k-points): 3.6 min on 4 vCPUs (AMD EPYC)."]}}